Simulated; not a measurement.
{"formula": "Ca2Ag3InAl4", "space_group": "P-4m2", "property": "plasma frequency and Fermi velocity", "method": {"name": "r²SCAN", "program": "The DFT code and BoltzTraP2 26.3.1", "known_error": "In our tests on 28 metals, its plasma frequencies missed the measured ones by 13% in the median and were mostly too high, most of all in the magnets Fe and FeSn, at 1.7 and 2.6 times the measured."}, "notes": ["BoltzTraP2 interpolated the bands from 1536 irreducible k-points. The sums over the Fermi surface are at 300 K, without spin–orbit coupling. The plasma frequency is Drude's, unscreened. All electrons are taken to have one mean free path λ, which isn't calculated. Correlations that make electrons heavier are left out."], "values": {"plasma_frequency_eV": 5.7, "rms_fermi_velocity_1e5_m_per_s": 8.13, "resistivity_times_mean_free_path_1e-16_ohm_m2": 12.5, "lowest_plasma_frequency_eV": 5.07, "highest_plasma_frequency_eV": 5.99, "resistivity_times_mean_free_path_along_best_axis_1e-16_ohm_m2": 11.1, "resistivity_times_mean_free_path_along_worst_axis_1e-16_ohm_m2": 17.0}, "structure": {"cell": {"a": 4.327, "c": 11.37}, "sites": [["Ca", "2g", 0, 0.5, 0.2566], ["Ag", "1a", 0, 0, 0], ["Ag", "2g", 0, 0.5, 0.6316], ["In", "1b", 0.5, 0.5, 0], ["Al", "1c", 0.5, 0.5, 0.5], ["Al", "1d", 0, 0, 0.5], ["Al", "2g", 0, 0.5, 0.8537]], "relaxed_in": "r²SCAN", "starting_structure": "a calculated one from the Alexandria database"}, "ground_state": {"method": "r²SCAN", "program": "dft", "energy_above_hull_meV_per_atom": 81, "magnetic_order": "none"}, "notes_on_the_results": {"notes": ["The plasma frequency is 5.99 eV in the ab plane and 5.07 along c, with a root mean square of 5.70. On their own k-mesh, these sums have 0.40 states per eV and atom at the Fermi level.", "The resistivity times λ is 11.1 × 10⁻¹⁶ Ω m² in the ab plane and 17.0 along c, with a harmonic mean of 12.5."]}, "run_times": {"this_property": ["r²SCAN single point with band energies (10 atoms, 200 k-points, bands at 45 k-points): 21 s on 4 vCPUs (AMD EPYC).", "r²SCAN single point with band energies, 9 runs (10 atoms, 200 k-points): from 14 s (bands at 105 k-points) to 28 s (bands at 320 k-points) on 16 vCPUs (AMD EPYC), summing to 3.5 min.", "BoltzTraP2, band interpolation and Boltzmann transport, 5 runs (10 atoms, 7 bands): from 5 s (45 irreducible k-points) to 24 s (1,536 irreducible k-points) on 4 vCPUs (AMD EPYC), summing to 53 s.", "Together these used 61 vCPU-minutes."]}}